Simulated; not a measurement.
{"formula": "Rb2CuTaSe4", "space_group": "Fddd", "property": "point defect", "of": {"defect": "Cu vacancy"}, "method": {"name": "r²SCAN+rVV10 supercell at one k-point, searched from several starting structures in PBEsol, corrected for its size, and set against HSE06's band edges", "program": "VASP 6.6.1, with our DFT code for the band edges and the permittivity, and pydefect 0.10.1 for the correction", "known_error": "This sort of defect wasn't checked systematically, but donors' levels deeper than 0.1 eV were 0.4 eV from measured ones on average, and anion vacancies' 0.6 eV, and localised holes were up to 0.8 eV too deep; formation energies were 0.5 eV off for Schottky and Frenkel pairs, nearly all in halides, and a like calculation of neutral oxygen vacancies was 0.8 eV off."}, "notes": ["Charges from +1 to −1 were calculated, in a supercell of 48 atoms whose images lie 11.0 Å apart. There, at one mean-value k-point, away from Γ, VASP relaxed six defect structures with PBEsol, and then, with r²SCAN+rVV10, the best at each charge that the defect held. A relaxation stops, often at its first step in the second functional, once it is predicted to gain under 4 meV more in the first or 8 meV in the second, and that gain is counted. One that runs out of steps may have up to 50 meV left. The size correction (after Kumagai and Oba) uses a static permittivity of 6.3 to 7.5 by axis.", "The remaining notes are on the crystal's structure and ground state.", "r²SCAN+rVV10 puts Cu's and Ag's filled d levels too high, so such a compound's gap is typically 0.6 to 1.1 eV too narrow, and can close."], "caution": "Some of these results are doubtful; see the notes after them.", "values": {"host_band_gap_eV": 2.91, "stable_charges": [0, -1], "further_charges_may_be_stable": true, "transition_levels": [{"charges": "0/-1", "above_valence_band_eV": 0.65, "below_conduction_band_eV": 2.26, "kind": "hole localised at the defect"}], "formation_energy_with_fermi_level_at_valence_band_top_eV": {"+1": 0.97, "0": 0.91, "-1": 1.55}, "formation_energy_with_fermi_level_in_mid_gap_eV": 0.1, "growth_for_these_energies": {"favours_the_defect": "most", "chemical_potentials_from_elements_at_0_K_eV": {"Cu": -0.66}, "in_equilibrium_with": ["solid Rb₃TaSe₄ (structure by analogy)", "solid RbTaSe₃ (structure by analogy)", "solid Rb₃CuTa₂Se₁₂ (structure by analogy)"]}, "opposite_growth": {"chemical_potentials_from_elements_at_0_K_eV": {"Cu": 0.0}, "in_equilibrium_with": ["elemental Cu"], "adds_to_formation_energy_eV": 0.66}, "unpaired_electrons": {"0": 1, "-1": 0}}, "structure": {"origin_choice": 2, "cell": {"a": 5.737, "b": 13.816, "c": 24.436}, "sites": [["Rb", "16g", 0.125, 0.125, 0.4457], ["Cu", "8a", 0.125, 0.125, 0.125], ["Ta", "8b", 0.125, 0.125, 0.625], ["Se", "32h", 0.1198, 0.2747, 0.9314]], "relaxed_in": "r²SCAN+rVV10", "starting_structure": "a measured one from the Crystallography Open Database"}, "ground_state": {"method": "r²SCAN+rVV10", "program": "our DFT code", "energy_above_hull_meV_per_atom": 0, "magnetic_order": "none"}, "notes_on_the_results": {"notes": ["Aligned by the mean electrostatic potential, HSE06's valence-band top lies 0.42 eV below r²SCAN+rVV10's, and its conduction-band bottom 0.24 eV above r²SCAN+rVV10's, whose gap is 2.24 eV with the supercell's settings. These values leave out spin–orbit coupling, which narrows the ground state's gap by 0.04 eV. Unless it is said below, a deep level stays put while those edges move, so its depth changes by that edge's shift.", "At the level (0/−1) the hole is localised on a single Cu (one with 4 Se neighbours). Its energy is taken from the orbital that it empties, in the distorted cell with that orbital filled, since r²SCAN would spread it out, and moves with the valence-band top from r²SCAN to HSE06. In our tests holes that spread this far over their neighbours came out 0.2 to 0.3 eV too deep in a cell of the usual size. It isn't known whether the defect can turn positive, since no starting structure put a second hole into the first one's distortion.", "At a charge of −1, its 4 nearest Se (at first 2.44 Å away) move about 0.05 Å outwards, and its 2 nearest Ta (at first 2.87 Å away) move about 0.05 Å outwards. At a charge of 0 the defect has the localised hole. 38% of its orbital is on one Cu, with 40% in all on four Se nearby. The Cu's 4 bonds to Se, of 2.44 Å, shorten by 0.03 Å.", "At a charge of +1 it or the atoms near it can rearrange, but the best such structure that was found misses being stable by 0.07 eV where it comes nearest: its 4 nearest Se (at first 2.44 Å away) move by up to 0.3 Å outwards and 0.6 Å inwards, and its 2 nearest Ta (at first 2.87 Å away) move about 0.15 Å inwards, and two Se have formed a bond of 2.45 Å.", "The following capture's numbers are only for information, and aren't settled, since the carrier is loosely trapped, and in GaN such a one's emission came out 0.8 eV too low. At a charge of 0 the defect can capture an electron from the conduction-band bottom, which frees 2.26 eV. The atoms then move, by 3.7 amu^½ Å in mass-weighted distance, and give 0.26 eV to phonons, so the emission peaks at 2.00 eV. Of that relaxation, 0.12 eV is the correction for the cell's size, mostly for the ions' polarisation beyond it. The motion and its forces are only those within the cell. By the forces that set off that motion, the phonons' mean energy is 17 meV, and so the Huang–Rhys factor is 15. That makes the band 0.16 eV wide at half its height in the cold, and 0.28 eV at 300 K. The two states' parabolas cross 3.9 eV up, which is the classical barrier to capture without light. Any error in HSE06's gap passes into these energies.", "With the Fermi level less than 1.35 eV below the conduction-band bottom its energy is below zero, so it would form until it had pushed the Fermi level back.", "HSE06 often makes so wide a gap too narrow, by a few tenths of an eV or, in the widest, by over 2 eV, so levels may lie further from one edge or both than is given, and one just inside the true gap may be missed. The edges' error also passes into the formation energies of charged states, and of those with a shallow or localised carrier."]}, "run_times": {"this_property": ["Our DFT code, r²SCAN single point, 2 runs (16 atoms): 17 s (20 k-points) and 29 s (80 k-points) on 4 vCPUs (AMD EPYC).", "Our DFT code, r²SCAN single point with band energies, 2 runs (16 atoms, 20 k-points): 12 s (bands at 27 k-points) and 17 s (bands at 64 k-points) on 16 vCPUs (AMD EPYC).", "Our DFT code, HSE06 single point with band energies (16 atoms, 24 k-points, bands at 4 k-points): 3.4 min on 16 vCPUs (Intel Xeon).", "Our DFT code, r²SCAN single point with band energies (16 atoms, 75 k-points, bands at 4 k-points): 32 s on 4 vCPUs (Intel Xeon).", "Our DFT code, r²SCAN DFPT Γ-point phonons, permittivity and Born charges with their ground state (16 atoms, 40 k-points, further k-points of its own for the field's response): 76 s on 16 vCPUs (Intel Xeon).", "pydefect, finite-size charge corrections, 11 runs: 2 to 4 s each on 4 vCPUs (AMD EPYC), summing to 32 s.", "Its runs, timed or not, include those on the perfect crystal, and any on an element, but not those behind its hull of competing phases."]}}